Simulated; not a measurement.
{"formula": "MgP2O6", "space_group": "C2/c", "property": "point defect", "of": {"defect": "O vacancy", "site": ["O", "8f", 0.0289, 0.3809, 0.4033]}, "method": {"name": "DD-RSH-CAM supercell at one k-point, with the atoms held where r²SCAN left them after a search in PBEsol, and corrected for its size", "program": "VASP 6.6.1, with our DFT code for the band gap and the permittivities, and pydefect 0.10.1 for the correction", "known_error": "Seven anion vacancies' levels were 0.2 eV from measured ones on average."}, "notes": ["Only the nearest neighbours are listed, so longer bonds may be left out.", "In our tests on nine oxides of Zn, Cd or main-group metals, DD-RSH-CAM's gap was always wider than the measured one, by 0.7 eV on average. So this gap may be too wide, and levels may lie nearer one edge or both than is given.", "The remaining notes are on the crystal's structure and ground state.", "The gap in r²SCAN is typically 20 to 30% too narrow, by our tests."], "caution": "Some of these results are doubtful; see the notes after them.", "values": {"host_band_gap_eV": 10.69, "stable_charges": [2, 1, 0], "further_charges_may_be_stable": true, "transition_levels": [{"charges": "+2/+1", "above_valence_band_eV": 3.2, "below_conduction_band_eV": 7.49}, {"charges": "+1/0", "above_valence_band_eV": 3.96, "below_conduction_band_eV": 6.73}]}, "structure": {"cell": {"a": 11.749, "b": 8.261, "c": 9.982, "beta": 119.04}, "sites": [["Mg", "4c", 0.25, 0.25, 0], ["Mg", "4e", 0, 0.5526, 0.25], ["P", "8f", 0.0088, 0.2383, 0.4768], ["P", "8f", 0.1972, 0.0096, 0.6967], ["O", "8f", 0.0289, 0.3809, 0.4033], ["O", "8f", 0.0493, 0.2588, 0.9185], ["O", "8f", 0.0759, 0.1072, 0.1517], ["O", "8f", 0.1444, 0.146, 0.5665], ["O", "8f", 0.2016, 0.4191, 0.8246], ["O", "8f", 0.2333, 0.0795, 0.8474]], "relaxed_in": "r²SCAN", "starting_structure": "a calculated one from the Materials Project"}, "ground_state": {"method": "r²SCAN", "program": "our DFT code", "energy_above_hull_meV_per_atom": 0, "magnetic_order": "none"}, "notes_on_the_results": {"notes": ["Charges from +2 to 0 were calculated, in a supercell of 108 atoms whose images lie 10.0 Å apart. There, at one mean-value k-point, away from Γ, VASP relaxed eight defect structures with PBEsol, and then, with r²SCAN, the best at each charge that the defect held. A relaxation stops, often at its first step in the second functional, once it is predicted to gain under 4 meV more in the first or 8 meV in the second, and that gain is counted. One that runs out of steps may have up to 50 meV left. The size correction (after Kumagai and Oba) uses a static permittivity of 4.6 to 6.0 by axis. Of three sites it is on the one that is lowest at a charge of +2, by 0.05 and 0.86 eV in PBEsol. Its other charges were started only there, and on another site its levels may differ. Of the six sites that O has, only three were calculated.", "VASP then ran DD-RSH-CAM on three of the defect's structures and on the perfect cell, with the atoms held. Those are the states that were stable in r²SCAN or might become so, and the hybrid hasn't tested any other charge. The valence-band top is the perfect cell's highest level, moved by r²SCAN's step from its k-point to the true top, and the gap of 10.7 eV is DD-RSH-CAM's by our DFT code. DD-RSH-CAM's share of exact exchange falls from 100% at short range to 40% at long range, which is the inverse of the crystal's electronic permittivity, and is half way between at 0.3 Å.", "As the Fermi level rises through the gap, the defect's charge goes from +2 to +1, then 0. (+2/+1) lies 3.20 eV above the valence-band top and 7.49 eV below the conduction-band bottom. (+1/0) lies 3.96 eV above the valence-band top and 6.73 eV below the conduction-band bottom. No negative state was found to be stable in the gap.", "Counting from the valence-band top, the study from r²SCAN's energies, in HSE06's gap of 7.7 eV, has (+2/+1) at 1.33 eV; (+1/0) at 2.03 eV. That puts (+2/+1) 6.41 eV and (+1/0) 5.71 eV below HSE06's conduction-band bottom.", "At a charge of +2, one P atom nearby moves 1.0 Å away from the site, and then has 4 O at 1.46 to 1.70 Å. At a charge of +1, with one unpaired electron and 74% of the atoms' spin on one P and one O, its nearest P (at first 1.47 Å away) moves about 0.15 Å outwards. At a charge of 0, its nearest P (at first 1.47 Å away) moves about 0.15 Å inwards.", "At a charge of +1, DD-RSH-CAM leaves a force of 1.1 eV/Å, net of any in the perfect cell, on an atom, so that state might gain up to some tenths of an eV by relaxing.", "No run was made at a negative charge, since the search stops where PBEsol shows no level of the defect's own for more electrons, so such a state isn't ruled out.", "Another form of this crystal is 2 meV per atom lower, so this one may be unstable to a distortion that this supercell can't hold."]}, "run_times": {"this_property": ["Our DFT code, r²SCAN DFPT permittivity and Born charges with their ground state (36 atoms, 30 k-points, further k-points of its own for the field's response): 28 s on 16 vCPUs (AMD EPYC).", "Our DFT code, RPA@r²SCAN dielectric matrix at one q-point with its ground state (36 atoms, 2 k-points, 1,767 empty bands, 150 eV screening cutoff): 60 s on 16 vCPUs (AMD EPYC).", "Our DFT code, DD-RSH-CAM single point (36 atoms, 16 k-points): 96 s on 16 vCPUs (AMD EPYC).", "Our DFT code, DD-RSH-CAM's screened stand-in single point with band energies (36 atoms, 16 k-points, bands at 1 k-point): 1.8 min on 16 vCPUs (AMD EPYC).", "Our DFT code, r²SCAN single point (36 atoms, 30 k-points): 37 s on 4 vCPUs (AMD EPYC).", "Our DFT code, HSE06 single point with band energies (36 atoms, 16 k-points, bands at 1 k-point): 1.8 min on 16 vCPUs (AMD EPYC).", "Our DFT code, r²SCAN single point with band energies (36 atoms, 48 k-points, bands at 4 k-points): 10 s on 16 vCPUs (AMD EPYC).", "Our DFT code, r²SCAN DFPT Γ-point phonons, permittivity and Born charges with their ground state (36 atoms, 30 k-points, further k-points of its own for the field's response): 94 s on 16 vCPUs (AMD EPYC).", "pydefect, finite-size charge corrections, 10 runs: 2 to 4 s each on 4 vCPUs, summing to 29 s.", "Its runs, timed or not, include those on the perfect crystal, and the semilocal search for the defect's structures."]}}